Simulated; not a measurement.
{"formula": "C14H24Ag2F4O4S4", "space_group": "P-1", "property": "spin–orbit splittings at the band edges", "method": {"name": "r²SCAN with spin–orbit coupling", "program": "dft", "known_error": "In our tests on 11 semiconductors with no atom heavier than tellurium, r²SCAN's split-off energies were typically 5% under the measured ones (in Carrier and Wei, arXiv:cond-mat/0403409), while its gaps are usually too narrow, and its spin splittings have had only one test against measurement (Sakano et al., arXiv:1205.3005)."}, "notes": ["The bands, and so the gap, were made self-consistent with spin–orbit coupling, with no atom moved.", "The crystal has an inversion, which with time reversal keeps every level twofold, so no band's spins are split.", "Coordinates of k are in the reciprocal axes of the conventional cell.", "The remaining notes are on the crystal's structure and ground state.", "r²SCAN+rVV10 puts Cu's and Ag's filled d levels too high, so such a compound's gap is typically 0.6 to 1.1 eV too narrow, and can close."], "structure": {"cell": {"a": 7.442, "b": 8.129, "c": 9.93, "alpha": 112.13, "beta": 107.23, "gamma": 94.25}, "sites": [["Ag", "2i", 0.0719, 0.1918, 0.0263], ["H", "2i", 0.0418, 0.5222, 0.3462], ["H", "2i", 0.0369, 0.3195, 0.3782], ["H", "2i", 0.1404, 0.6375, 0.1857], ["H", "2i", 0.2103, 0.5216, 0.5174], ["H", "2i", 0.2736, 0.5335, 0.0685], ["H", "2i", 0.3187, 0.7692, 0.8075], ["H", "2i", 0.2863, 0.5892, 0.8662], ["H", "2i", 0.3717, 0.9284, 0.3123], ["H", "2i", 0.4308, 0.6792, 0.424], ["H", "2i", 0.4554, 0.4374, 0.7046], ["H", "2i", 0.5146, 0.7454, 0.9488], ["H", "2i", 0.464, 0.1729, 0.7728], ["C", "2i", 0.1048, 0.0271, 0.5566], ["C", "2i", 0.1215, 0.1232, 0.7292], ["C", "2i", 0.1281, 0.4415, 0.3943], ["C", "2i", 0.2862, 0.6346, 0.1831], ["C", "2i", 0.3583, 0.7286, 0.9034], ["C", "2i", 0.3837, 0.8213, 0.2101], ["C", "2i", 0.4045, 0.5787, 0.3062], ["O", "2i", 0.0977, 0.0163, 0.7896], ["O", "2i", 0.1507, 0.2914, 0.7874], ["S", "2i", 0.2878, 0.8875, 0.0527], ["S", "2i", 0.2933, 0.3646, 0.2941], ["F", "2i", 0.1772, 0.8729, 0.5305], ["F", "2i", 0.2082, 0.1357, 0.5179]], "relaxed_in": "r²SCAN+rVV10", "starting_structure": "a measured one from the Crystallography Open Database"}, "values": {"r²SCAN_gap_without_the_coupling_eV": 3.78, "r²SCAN_gap_with_the_coupling_eV": 3.78, "valence_top_at": "zone-boundary point k = (0, 0.5, −0.5)", "conduction_bottom_at": "zone-boundary point k = (0.5, 0, −0.5)", "valence_spin_splitting_meV": 0, "valence_spin_splitting_coefficient_α_eV_Å": 0, "conduction_spin_splitting_meV": 0, "conduction_spin_splitting_coefficient_α_eV_Å": 0}, "ground_state": {"method": "r²SCAN+rVV10", "program": "dft", "energy_above_hull_meV_per_atom": 183, "magnetic_order": "none"}, "notes_on_the_results": {"notes": ["Without the coupling, neither edge is a threefold level that lies clear of the other bands, so no split-off energy is given.", "The remaining notes are on the crystal's structure and ground state.", "Its volume ends 6% smaller than in the measured structure from which it began. The calculation leaves out thermal and zero-point expansion."]}, "run_times": {"this_property": ["r²SCAN single point, 2 runs (52 atoms): 10 s (3×3×3 k-mesh) and 32 s (96 k-points) on 16 vCPUs (AMD EPYC).", "r²SCAN single point with band energies, 2 runs (52 atoms, 3×3×3 k-mesh): 17 s (bands at 44 k-points) and 30 s (bands at 93 k-points) on 16 vCPUs (AMD EPYC).", "r²SCAN+SOC single point with band energies (52 atoms, 3×3×3 k-mesh, with a search for the band edges over many further k-points): 37 s on 16 vCPUs (AMD EPYC).", "Together these used 34 vCPU-minutes."]}}